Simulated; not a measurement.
{"formula": "TlHBr", "space_group": "Immm", "property": "band gap", "method": {"name": "HSE06, without phonons or spin–orbit coupling, but for the values that name the coupling", "program": "dft", "known_error": "In our tests on ten halides of Tl or Pb, HSE06 without spin–orbit coupling missed the measured gap by 0.3 eV on average, either way."}, "notes": ["HSE06's band edges were sought on its k-mesh, at points where the ground state's bands lie at or near their edges, and where its own levels pointed to a narrower gap. So a place that symmetry doesn't fix is usually taken from those bands, and is only rough.", "The change that spin–orbit coupling makes to the gap is from HSE06 made self-consistent with it.", "In our tests on five halides of Tl or Pb, HSE06's gap with the coupling was 0.4 to 1.0 eV narrower than the measured one.", "Coordinates of k are in the reciprocal axes of the conventional cell."], "structure": {"cell": {"a": 4.522, "b": 4.714, "c": 15.287}, "sites": [["Tl", "4i", 0, 0, 0.3631], ["H", "4e", 0.4172, 0, 0], ["Br", "4i", 0, 0, 0.1625]], "relaxed_in": "r²SCAN+rVV10", "starting_structure": "a calculated one from the Alexandria database"}, "values": {"band_gap_eV": 3.16, "gap_type": "indirect", "valence_top_at": "near k = (0, 0.52, 0)", "conduction_bottom_at": "near k = (0.46, 0, 0)", "least_direct_gap_eV": 3.28, "least_direct_gap_at": "near k = (0.48, 0, 0)", "band_gap_with_spin_orbit_eV": 2.95, "least_direct_gap_with_spin_orbit_eV": 3.08}, "ground_state": {"method": "r²SCAN+rVV10", "program": "dft", "energy_above_hull_meV_per_atom": 51, "band_gap_eV": 2.71, "band_gap_with_spin_orbit_eV": 2.51, "magnetic_order": "none"}, "run_times": {"this_property": ["HSE06 single point with band energies, 2 runs (6 atoms): 6 s (32 k-points, bands at 3 k-points) and 9 s (64 k-points, bands at 6 k-points) on 16 vCPUs.", "HSE06+SOC single point with band energies (6 atoms, 32 k-points, bands at 3 k-points): 22 s on 16 vCPUs (Intel Xeon).", "Together these used 9.9 vCPU-minutes."]}}